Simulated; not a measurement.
{"formula": "K3CdIn3Br8", "space_group": "R-3m", "property": "band gap", "method": {"name": "HSE06, without phonons or spin–orbit coupling, but for the values that name the coupling", "program": "dft", "known_error": "In our tests on 31 oxides and halides of Zn, Cd, Ga, In, Ge, Sn or Sb, HSE06's gap was nearly always narrower than the measured one, by 0.55 eV on average."}, "notes": ["Coordinates of k are in the reciprocal axes of the conventional cell."], "values": {"band_gap_eV": 3.52, "gap_type": "indirect", "valence_top_at": "zone-boundary point k = (0, 0, 1.5)", "conduction_bottom_at": "Γ", "least_direct_gap_eV": 3.57, "least_direct_gap_at": "zone-boundary point k = (0, 0, 1.5)", "band_gap_with_spin_orbit_eV": 3.5}, "structure": {"cell": {"a": 9.141, "c": 22.819}, "sites": [["K", "9d", 0.5, 0, 0.5], ["Cd", "3b", 0, 0, 0.5], ["In", "9e", 0.5, 0, 0], ["Br", "6c", 0, 0, 0.2478], ["Br", "18h", 0.1448, 0.8552, 0.5713]], "relaxed_in": "r²SCAN+rVV10", "starting_structure": "a calculated one from the Alexandria database"}, "ground_state": {"method": "r²SCAN+rVV10", "program": "dft", "energy_above_hull_meV_per_atom": 59, "band_gap_eV": 2.93, "magnetic_order": "none"}, "notes_on_the_results": {"notes": ["The gap with spin–orbit coupling is HSE06's, less the 0.02 eV that the coupling takes from the gap in r²SCAN on this structure."]}, "run_times": {"this_property": ["HSE06 single point with band energies (15 atoms, 16 k-points, bands at 4 k-points): 35 s on 16 vCPUs (Intel Xeon).", "r²SCAN single point, 2 runs (15 atoms): 15 s (16 k-points) and 37 s (4×4×4 k-mesh) on 4 vCPUs (Intel Xeon).", "r²SCAN single point with band energies (15 atoms, 16 k-points, bands at 28 k-points): 10 s on 16 vCPUs (Intel Xeon).", "r²SCAN single point with band energies (15 atoms, 16 k-points, bands at 6 k-points): 13 s on 4 vCPUs (Intel Xeon).", "r²SCAN+SOC single point with band energies (15 atoms, 16 k-points, with a search for the band edges over many further k-points): 19 s on 16 vCPUs (Intel Xeon).", "Together these used 21 vCPU-minutes.", "Of these, the runs added for a study of the band edges with spin–orbit coupling (methods run: r²SCAN, r²SCAN+SOC) used 12 vCPU-minutes.", "A calculation may also rest on runs that weren't added for it."]}}